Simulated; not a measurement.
{"material": "amorphous SiO₂/largely crystalline HfO₂ with an oxide layer of 50% Ta and 50% Y", "family": "dipole layers between amorphous silica and largely crystalline hafnia", "design": {"dopant": "Y", "codopant": "Ta", "share": 50}, "added_cations_1e14_per_cm2": {"Ta": 3.63, "Y": 3.63}, "method": "Learned potentials made this structure. NEP89 quenched the two films, and PET-MAD relaxed them, and then, with every mass set to 25 u, melted the middle of the stack at 5000 K, held it at 3200 K for 4.5 ps, cooled it to 1400 K in 9 ps and then to 100 K, and relaxed it. r²SCAN at 500 eV (PAW, Γ point, dipole correction) then relaxed it for up to 12 steps, towards 0.12 eV/Å. Atoms tagged 0 stayed where the potentials put them, and those tagged 2 moved as one body. The undoped stacks' and crystalline oxides' values were calculated beforehand in the DFT code, with the same PAW files. A threshold shift is the vacuum step of a blank, which is the same stack with a layer of HfO₂, less this stack's.", "check_against_measurements": "This method missed its check: for six elements, differences between mean shifts were 0.32 V off, where 0.25 was allowed and predicting no change gives 0.44. That supports a large change's direction, and not its size. The other quantities are unchecked. Measured with Y alone, in other stacks: −0.14 V for 0.1 nm of its oxide, and −0.22 V for 0.7 nm (Zheng et al., IEEE Transactions on Electron Devices, 2022).", "limits": "There is no silicon channel, gate metal or fixed charge, and the layer was put at the interface by hand. The potentials have no explicit long-range electrostatics. PET-MAD's energies favour large dipoles more than r²SCAN's do, so it probably exaggerates differences between layers. The slab's free faces can set its gap. The melt's height is fixed by an assumed volume for each oxide, which the added thickness mostly repeats.", "note": "This is one small glass. Its step scatters from glass to glass by 0.6 to 1.2 V, depending on the layer, so only the mean of many is a prediction. A state's shares are as the DFT code divides it among the atoms, and another division would give other shares.", "zero_of_the_shifts": "The blank only adds HfO₂ to HfO₂, which should shift nothing, yet its vacuum step lies 0.26 ± 0.05 V from that of the stack with no layer, for an unknown cause. So the zero of these shifts is unsure by about that much, and those from the blank were mostly more negative than the measured ones. This layer's mean shift is negative from the blank and positive from the stack with no layer, so the calculation doesn't show which way it moves a threshold.", "threshold_shift_of_all_cells_V": {"mean": -0.255, "standard_error": 0.076, "cells": 125, "mean_from_the_stack_with_no_layer": 0.014}, "r2SCAN": {"vacuum_step_hafnia_less_silica_eV": -1.484, "slab_gap_eV": 4.541, "highest_filled_state_shares": {"O": 0.95, "Si": 0.0, "Hf": 0.03, "Ta": 0.0, "Y": 0.01}, "lowest_empty_state_shares": {"O": 0.4, "Si": 0.0, "Hf": 0.35, "Ta": 0.23, "Y": 0.02}, "threshold_shift_V": 0.687, "largest_force_left_eV_per_angstrom": 0.054, "dopants": {"Ta": {"effective_coordination_number": 4.37, "oxygen_bond_angstrom": 1.897, "share_of_its_oxygens_on_Si": 0.18, "share_of_its_oxygens_on_Hf": 0.47}, "Y": {"effective_coordination_number": 4.93, "oxygen_bond_angstrom": 2.246, "share_of_its_oxygens_on_Si": 0.25, "share_of_its_oxygens_on_Hf": 0.44}}, "Si_O_Si_bridges": 45, "oxygens_on_one_Si": 6, "O_O_bonds": 0}, "structure_from_the_learned_potentials": {"cell_angstrom": [10.5, 10.5, 29.0], "elements": "O Si O O Si O O O Si O O O Si Si O O Si O O Si Si Si O O O O O O O Si Si O O Si O Si Si O Si O O O O O O O Si O O Si O Si O Si O Si O O O Si O O O Si O O Si Si O O O O O O Hf O O Hf O Hf O Hf O O Hf O O O O O O Hf O O Hf Hf O O Hf O Hf O O O O O O Hf Hf Hf O Hf O Hf Hf O Hf O O O O Hf O O O Hf Hf O O Hf O O O Hf O O Hf O O O Hf O O O O O Ta O O O O Ta Ta O O O Ta O Y Y O O O Y Y O O O", "tags": "111010011110011110000000011011011100110100001000111110100110100100001011222122221211212122112121111122112111112221121122112212211222121112221221111111111111111111111111", "positions_angstrom": [[1.388, 9.753, 10.922], [10.474, 0.071, 11.012], [5.96, 6.17, 8.933], [5.727, 4.44, 7.107], [4.114, 8.45, 11.257], [9.86, 3.636, 5.707], [4.069, 10.345, 7.446], [7.697, 7.844, 10.326], [2.172, 3.082, 13.232], [6.925, 3.892, 9.502], [5.439, 7.822, 11.892], [3.89, 1.062, 5.103], [5.192, 7.603, 5.891], [6.322, 0.96, 10.638], [0.94, 4.784, 9.897], [3.191, 5.804, 8.991], [1.577, 6.059, 9.1], [2.062, 2.992, 5.456], [9.553, 6.292, 5.865], [6.739, 4.906, 8.264], [4.602, 10.347, 5.9], [10.162, 10.208, 6.333], [0.714, 2.523, 7.643], [4.682, 3.587, 5.019], [3.867, 2.398, 7.362], [7.613, 8.029, 13.066], [2.76, 1.849, 12.333], [0.279, 1.008, 5.536], [8.931, 2.4, 8.702], [8.539, 8.691, 9.198], [3.622, 2.554, 5.742], [1.186, 7.338, 10.032], [5.166, 1.689, 11.506], [6.934, 8.434, 11.648], [6.201, 0.14, 6.068], [4.479, 6.776, 8.735], [1.373, 8.205, 11.382], [0.348, 1.415, 10.148], [4.22, 1.172, 8.388], [3.24, 1.294, 9.69], [7.399, 4.626, 5.131], [4.439, 8.884, 5.193], [8.222, 4.952, 7.578], [5.248, 6.187, 5.096], [5.721, 1.034, 9.094], [1.017, 6.368, 7.572], [5.783, 4.693, 5.514], [9.318, 7.638, 8.201], [10.46, 5.868, 12.139], [0.126, 4.526, 11.302], [3.904, 10.01, 11.523], [3.676, 1.095, 11.263], [10.003, 0.498, 12.459], [8.778, 4.847, 6.031], [6.686, 9.997, 11.248], [7.301, 9.563, 6.571], [8.658, 9.953, 5.792], [0.864, 3.512, 12.353], [2.835, 7.726, 12.016], [10.303, 7.266, 6.956], [7.672, 1.797, 10.858], [10.142, 0.188, 7.887], [4.367, 7.405, 7.262], [8.207, 3.038, 9.993], [7.586, 9.566, 8.173], [0.325, 8.695, 6.303], [10.347, 1.604, 8.654], [0.586, 2.57, 6.028], [9.192, 3.903, 10.92], [6.732, 8.081, 6.168], [9.414, 9.664, 10.156], [4.193, 8.066, 9.695], [8.737, 9.39, 21.967], [5.237, 6.667, 22.166], [1.738, 8.141, 23.552], [1.7, 7.751, 18.26], [3.479, 1.745, 23.975], [10.484, 0.304, 22.445], [5.23, 4.137, 21.969], [10.484, 5.553, 22.452], [3.165, 4.227, 13.799], [5.239, 8.14, 23.556], [5.712, 6.163, 14.156], [10.442, 0.005, 20.223], [6.985, 0.303, 22.453], [3.861, 0.632, 16.564], [6.983, 1.742, 23.981], [6.991, 5.267, 20.311], [10.487, 9.436, 23.919], [1.735, 6.666, 22.164], [10.482, 7.969, 20.214], [8.702, 4.05, 19.892], [1.734, 1.417, 22.16], [6.961, 8.009, 19.514], [8.731, 2.889, 23.556], [1.785, 9.107, 19.858], [4.671, 8.172, 17.835], [5.345, 5.506, 18.404], [6.881, 1.312, 18.716], [5.2, 2.564, 18.34], [1.732, 2.889, 23.553], [6.99, 9.436, 23.929], [2.114, 2.616, 17.905], [3.427, 2.716, 20.127], [3.487, 6.997, 23.975], [3.516, 10.461, 20.334], [3.469, 5.232, 20.14], [5.23, 4.0, 19.847], [8.574, 9.38, 16.475], [3.369, 6.46, 18.339], [10.484, 1.742, 23.977], [3.485, 5.554, 22.45], [8.736, 6.667, 22.165], [3.517, 1.247, 18.659], [1.729, 3.833, 19.76], [8.734, 1.42, 22.163], [0.049, 6.62, 18.753], [8.565, 0.089, 18.307], [3.489, 9.439, 23.927], [10.488, 6.994, 23.98], [10.359, 2.866, 19.51], [8.798, 9.236, 19.861], [5.242, 9.387, 21.97], [5.235, 1.416, 22.167], [3.477, 5.56, 16.45], [8.738, 8.14, 23.553], [6.984, 5.552, 22.454], [10.466, 5.274, 20.365], [8.72, 5.716, 14.121], [3.484, 0.303, 22.45], [6.975, 4.185, 23.93], [1.741, 9.388, 21.966], [7.094, 2.742, 20.084], [5.231, 2.891, 23.555], [8.793, 5.48, 18.405], [1.869, 10.493, 18.412], [5.179, 9.004, 19.891], [8.726, 4.139, 21.972], [6.989, 6.993, 23.981], [1.732, 4.138, 21.97], [7.052, 6.513, 18.097], [10.477, 4.185, 23.926], [3.48, 4.188, 23.927], [7.001, 7.762, 16.394], [3.512, 7.895, 20.065], [1.579, 5.268, 18.368], [7.242, 3.442, 15.955], [7.964, 2.682, 17.551], [9.169, 8.104, 18.008], [0.299, 8.294, 12.578], [7.265, 5.308, 16.237], [10.246, 6.921, 13.781], [7.306, 6.83, 14.657], [8.373, 2.828, 14.661], [7.044, 10.488, 20.361], [4.296, 8.585, 15.112], [4.953, 9.601, 16.486], [1.266, 6.526, 14.651], [10.081, 1.583, 14.226], [3.373, 3.345, 15.979], [5.508, 3.021, 15.585], [5.301, 10.494, 18.517], [1.601, 2.434, 14.632], [3.532, 6.507, 14.472], [0.12, 1.184, 18.117], [9.262, 8.095, 15.055], [9.895, 0.35, 16.039], [6.74, 10.311, 16.232]]}, "structure_after_r2SCAN": {"cell_angstrom": [10.5, 10.5, 29.0], "elements": "O Si O O Si O O O Si O O O Si Si O O Si O O Si Si Si O O O O O O O Si Si O O Si O Si Si O Si O O O O O O O Si O O Si O Si O Si O Si O O O Si O O O Si O O Si Si O O O O O O Hf O O Hf O Hf O Hf O O Hf O O O O O O Hf O O Hf Hf O O Hf O Hf O O O O O O Hf Hf Hf O Hf O Hf Hf O Hf O O O O Hf O O O Hf Hf O O Hf O O O Hf O O Hf O O O Hf O O O O O Ta O O O O Ta Ta O O O Ta O Y Y O O O Y Y O O O", "tags": "111010011110011110000000011011011100110100001000111110100110100100001011222122221211212122112121111122112111112221121122112212211222121112221221111111111111111111111111", "positions_angstrom": [[1.392, 9.669, 10.874], [10.491, 0.001, 10.951], [5.964, 6.174, 8.932], [5.727, 4.44, 7.107], [4.094, 8.406, 11.236], [9.86, 3.636, 5.707], [4.069, 10.345, 7.446], [7.676, 7.82, 10.293], [2.1, 2.985, 13.109], [6.885, 3.862, 9.476], [5.428, 7.78, 11.833], [3.89, 1.062, 5.103], [5.192, 7.603, 5.891], [6.302, 0.953, 10.637], [0.97, 4.695, 9.801], [3.21, 5.78, 8.98], [1.594, 6.011, 9.065], [2.062, 2.992, 5.456], [9.553, 6.292, 5.865], [6.739, 4.906, 8.264], [4.602, 10.347, 5.9], [10.162, 10.208, 6.333], [0.714, 2.523, 7.643], [4.682, 3.587, 5.019], [3.867, 2.398, 7.362], [7.571, 8.008, 13.022], [2.672, 1.717, 12.278], [0.279, 1.008, 5.536], [8.909, 2.356, 8.688], [8.522, 8.67, 9.178], [3.622, 2.554, 5.742], [1.178, 7.269, 10.002], [5.127, 1.642, 11.513], [6.906, 8.419, 11.599], [6.201, 0.14, 6.068], [4.479, 6.776, 8.735], [1.361, 8.125, 11.35], [0.356, 1.375, 10.138], [4.22, 1.172, 8.388], [3.229, 1.234, 9.676], [7.399, 4.626, 5.131], [4.439, 8.884, 5.193], [8.222, 4.952, 7.578], [5.248, 6.187, 5.096], [5.719, 1.054, 9.091], [1.017, 6.368, 7.572], [5.783, 4.693, 5.514], [9.318, 7.638, 8.201], [10.522, 5.812, 11.997], [0.124, 4.457, 11.181], [3.884, 9.951, 11.545], [3.655, 1.02, 11.242], [9.983, 0.372, 12.395], [8.778, 4.847, 6.031], [6.67, 9.984, 11.225], [7.301, 9.563, 6.571], [8.658, 9.953, 5.792], [0.8, 3.406, 12.231], [2.83, 7.638, 11.972], [10.303, 7.266, 6.956], [7.642, 1.801, 10.867], [10.142, 0.188, 7.887], [4.367, 7.405, 7.262], [8.168, 3.013, 9.957], [7.586, 9.566, 8.173], [0.325, 8.695, 6.303], [10.347, 1.604, 8.654], [0.586, 2.57, 6.028], [9.16, 3.918, 10.824], [6.732, 8.081, 6.168], [9.412, 9.62, 10.124], [4.17, 8.073, 9.668], [8.679, 9.078, 21.666], [5.179, 6.355, 21.865], [1.68, 7.829, 23.251], [1.62, 7.496, 17.974], [3.421, 1.433, 23.675], [10.426, -0.008, 22.145], [5.172, 3.825, 21.668], [10.426, 5.241, 22.152], [3.139, 4.105, 13.605], [5.181, 7.828, 23.255], [5.694, 5.95, 13.882], [10.392, -0.287, 19.923], [6.927, -0.009, 22.152], [3.793, 0.408, 16.276], [6.925, 1.43, 23.68], [6.949, 5.002, 19.998], [10.429, 9.124, 23.618], [1.677, 6.354, 21.863], [10.414, 7.678, 19.941], [8.648, 3.764, 19.59], [1.676, 1.105, 21.859], [6.877, 7.756, 19.244], [8.673, 2.577, 23.256], [1.708, 8.83, 19.563], [4.533, 7.98, 17.548], [5.28, 5.286, 18.153], [6.812, 1.058, 18.413], [5.118, 2.339, 18.02], [1.674, 2.577, 23.252], [6.932, 9.124, 23.628], [2.04, 2.364, 17.649], [3.37, 2.438, 19.846], [3.429, 6.685, 23.675], [3.455, 10.179, 20.037], [3.394, 4.95, 19.851], [5.163, 3.735, 19.548], [8.488, 9.195, 16.244], [3.296, 6.217, 18.07], [10.426, 1.43, 23.676], [3.427, 5.242, 22.15], [8.678, 6.355, 21.864], [3.445, 0.981, 18.376], [1.668, 3.567, 19.465], [8.676, 1.108, 21.862], [-0.018, 6.356, 18.466], [8.5, -0.152, 18.05], [3.431, 9.127, 23.626], [10.43, 6.682, 23.679], [10.291, 2.59, 19.229], [8.723, 8.959, 19.578], [5.184, 9.075, 21.67], [5.177, 1.104, 21.866], [3.473, 5.366, 16.198], [8.68, 7.828, 23.252], [6.926, 5.24, 22.153], [10.413, 4.987, 20.062], [8.688, 5.577, 13.879], [3.426, -0.009, 22.149], [6.917, 3.873, 23.629], [1.683, 9.076, 21.665], [7.02, 2.477, 19.782], [5.173, 2.579, 23.254], [8.747, 5.204, 18.113], [1.816, 10.222, 18.118], [5.09, 8.745, 19.586], [8.668, 3.827, 21.671], [6.931, 6.681, 23.68], [1.674, 3.826, 21.669], [7.011, 6.25, 17.858], [10.419, 3.873, 23.625], [3.422, 3.876, 23.626], [6.903, 7.578, 16.177], [3.441, 7.613, 19.791], [1.525, 5.007, 18.068], [7.155, 3.244, 15.682], [7.885, 2.448, 17.256], [9.08, 7.855, 17.759], [0.31, 8.207, 12.563], [7.197, 5.109, 15.993], [10.253, 6.762, 13.677], [7.244, 6.646, 14.449], [8.284, 2.705, 14.367], [6.976, 10.226, 20.062], [4.287, 8.395, 14.8], [4.896, 9.392, 16.201], [1.248, 6.283, 14.549], [10.037, 1.492, 14.097], [3.339, 3.164, 15.793], [5.44, 2.808, 15.287], [5.234, 10.26, 18.229], [1.534, 2.379, 14.528], [3.509, 6.316, 14.227], [0.071, 0.922, 17.851], [9.268, 7.866, 14.955], [9.81, 0.172, 15.815], [6.677, 10.147, 15.983]]}, "run_times": ["melt and quench of 2 cells with the learned potential PET-MAD, 64 runs (168 atoms): 2,266 to 6,217 s each on 4 vCPUs (AMD EPYC, Intel Xeon).", "r²SCAN relaxation, 128 runs (168 atoms): 132 to 744 s each on 16 vCPUs (AMD EPYC, Intel Xeon).", "HSE06 single point, 4 runs (168 atoms): 416 to 631 s each on 16 vCPUs (AMD EPYC)."]}